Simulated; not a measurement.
{"formula": "GdCrTeO6", "space_group": "P-31c", "property": "band gap and magnetic moments under pressure", "method": {"name": "r²SCAN+U (U = 1 eV on Cr), from cells of slightly less and more volume with the shape and atoms relaxed, at 0 K", "program": "dft", "known_error": "In our tests of r²SCAN on nine mostly stiff crystals without moments, the gap's dE/d ln V was on average 1.0 eV from the measured one and its dE/dP 7 meV per GPa, though a soft crystal's error per GPa can be many times that, and those tests say nothing of a magnet's slopes."}, "notes": ["The slopes leave out spin–orbit coupling, which can change them.", "The remaining notes are on the crystal's structure and ground state.", "In our tests on oxides, the gap in r²SCAN with a U missed measured ones by 0.5 eV on average, and was about as often too wide as too narrow.", "r²SCAN+U can choose the wrong magnetic order, or give one to a crystal that really has none."], "caution": "Some of these results are doubtful; see the notes after them.", "values": {"gap_slope_with_pressure_meV_per_GPa": 19.5, "gap_slope_with_log_volume_eV": -3.01, "least_direct_gap_slope_with_log_volume_eV": null, "log_moment_slope_with_log_volume": 0.06, "hydrostatic_bulk_modulus_GPa": 154}, "structure": {"cell": {"a": 5.137, "c": 9.899}, "sites": [["Gd", "2b", 0, 0, 0], ["Cr", "2c", "1/3", "2/3", 0.25], ["Te", "2d", "2/3", "1/3", 0.25], ["O", "12i", 0.0089, 0.3684, 0.6418]], "relaxed_in": "r²SCAN+U (U = 1 eV on Cr)", "starting_structure": "a calculated one from the Materials Project"}, "ground_state": {"method": "r²SCAN+U", "program": "dft", "energy_above_hull_meV_per_atom": 0, "band_gap_eV": 3.22, "band_gap_with_spin_orbit_eV": 3.23, "magnetic_order": "antiferromagnetic"}, "notes_on_the_results": {"notes": ["With 2% less and more volume (steps of 0.02 in ln V), and the shape and atoms relaxed, in the same magnetic order, the pressure changes by +3.21 and −2.95 GPa, which is a bulk modulus of 154 GPa. Each 1% of volume changes a by 0.23% and c by 0.54%.", "The r²SCAN+U gap changes by +59 meV when squeezed and by −61 meV when stretched, so dE/d ln V is −3.01 eV and dE/dP is 19.5 meV per GPa.", "The least direct gap changes by +50 meV when squeezed and by −59 meV when stretched. Those make no single slope. The squeezed side alone gives a dE/d ln V of −2.50 eV and the stretched side −2.93, and neither counts as a result.", "The integral of the spin density's size, which is 1.13 μB per atom, changes by −0.11% when squeezed and by +0.11% when stretched, so d ln m/d ln V is 0.06.", "The remaining notes are on the crystal's structure and ground state.", "Learned potentials relaxed some other structures of this formula and put them higher, and DFT didn't calculate them, so one may still be lower."]}, "run_times": {"this_property": ["r²SCAN+U relaxation in a fixed cell, 7 runs (36 atoms, 90 k-points, spin-polarised): from 73 s (2 steps) to 4.2 min (5 steps) on 16 vCPUs, summing to 18 min.", "r²SCAN+U single point with band energies, 3 runs (36 atoms, 90 k-points, bands at 63 k-points, spin-polarised): 64 to 74 s each on 16 vCPUs (AMD EPYC), summing to 3.4 min.", "Together these used 5.7 vCPU-hours."]}}